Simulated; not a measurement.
{"formula": "La6MnSb2", "space_group": "P-62m", "property": "Mössbauer parameters", "of": {"nucleus": "121Sb"}, "method": {"name": "r²SCAN+rVV10", "program": "our DFT code", "known_error": "These runs use our DFT code's usual PAW data, as the ground state did."}, "notes": ["The parameters are for atoms at rest. Velocities are for the γ ray of 37.13 keV. The coupling is eQVzz, for the ground level's tabulated quadrupole moment Q of −543 mb (Stone, IAEA, INDC(NDS)-0833, 2021).", "The hyperfine field rests on the calculated magnetic order, leaves out its orbital and dipolar parts, and isn't given as a value. At Sb in Pd₂MnSb it was 15% too large (Phys. Rev. C 13, OSTI 7362589).", "Spin–orbit coupling is left out, which can move the gradients at and beside Sb. In our tests it moved some heavy elements' by next to nothing, and Bi's in Bi₂Se₃ by over half.", "The gradients are those of the magnetic state, whose order, uneven filling of the orbitals or slight distortion can give a site a gradient or an asymmetry that the structure's symmetry forbids.", "The remaining notes are on the crystal's structure and ground state.", "r²SCAN+rVV10 can give a metal moments that are too large, or that the real one lacks, and can choose the wrong order."], "caution": "The crystal's structure or ground state is in some doubt; see the notes after the results.", "structure": {"cell": {"a": 8.626, "c": 4.568}, "sites": [["La", "3f", 0.4146, 0, 0], ["La", "3g", 0.7576, 0, 0.5], ["Mn", "1a", 0, 0, 0], ["Sb", "2d", "1/3", "2/3", 0.5]], "relaxed_in": "r²SCAN+rVV10", "starting_structure": "a calculated one from the Alexandria database"}, "values": {"sites": {"Sb": {"isomer_shift_mm_per_s": 1.38, "quadrupole_coupling_mm_per_s": -0.79, "Vzz_1e21_V_per_m2": 1.8, "asymmetry": 0, "Vzz_axis": "along c", "contact_hyperfine_field_T": null}}}, "ground_state": {"method": "r²SCAN+rVV10", "program": "our DFT code", "energy_above_hull_meV_per_atom": 33, "magnetic_order": "ferrimagnetic", "kind_of_order_is_decided_in_this_method": false}, "repeats": [{"of": "a Mössbauer calculation", "report": ["Where the record gives no value, any figure that this repeat has for it isn't a value either.", "The quadrupole splitting couldn't be repeated. The electrons did not reach self-consistency.", "By ABINIT in r²SCAN, with every atom held where it was in our DFT code's calculation, the isomer shift of ¹²¹Sb is +1.56 mm/s at Sb. ABINIT freezes the core electrons, so it has a straight-line calibration of its own, which misses 16 measured sites by 0.62 mm/s on average.", "ABINIT's shift is for our DFT code's structure, and comes from a line of its own, fitted to nearly the same measured crystals. It leaves out the dispersion correction."]}], "notes_on_the_results": {"notes": ["At Sb the calculation gives a contact hyperfine field of +10.7 T, counted as positive along the crystal's net spin moment.", "By Löwdin's projections in our DFT code, Sb's valence shell holds 1.53 s and 3.83 p electrons, of which the p orbital along the axis of Vzz holds 1.29 electrons, and the two across it 1.27 each on average. These counts move charge from anions to cations, so they compare only between sites with like neighbours, and to about 0.03 electron. In our tests an imbalance of under 0.2 electron followed the gradient poorly. In a few test crystals an s electron was worth about −19 mm/s of shift, and a p electron +1.", "The isomer shift is against InSb, from the density at the nucleus by a straight line that is fitted to the measured shifts of 16 sites. How well it ranks similar crystals hasn't been tested.", "The remaining notes are on the crystal's structure and ground state.", "The magnetic order is undecided, since the lowest states are too close to rank with confidence."]}, "run_times": {"this_property": ["Our DFT code, r²SCAN+rVV10 single point with electric field gradients (9 atoms, 1,800 k-points, spin-polarised): 2.6 min on 16 vCPUs (Intel Xeon).", "Our DFT code, r²SCAN+rVV10 single point with electric field gradients on a coarser k-mesh as a check (9 atoms, 896 k-points, spin-polarised): 10 min on 4 vCPUs (Intel Xeon).", "Our DFT code, r²SCAN+rVV10 single point (9 atoms, 396 k-points, spin-polarised): 2.6 min on 16 vCPUs (Intel Xeon).", "Together these used 2.1 vCPU-hours."]}}